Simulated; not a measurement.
{"series": "Permittivity and gap: perovskite SrTiO₃ with 6 M for Ti in 8 formula units, with its cations in a quasi-random order, stress-free", "what_changes": "M", "about": "These values are gathered from the members' own records, and the series may have further members that aren't given here. A pair of members is compared in the methods that have both. The methods disagree on it if two put it in opposite orders, each by more than any stated margin, and it's otherwise too close to tell if one is within that margin. Signs are counted likewise. A percentage is null where the mean size is within the margin. Agreement between methods doesn't show that they're right.", "quantities": [{"quantity": "1000 over the mean static permittivity", "methods_and_checks": ["DFT in VASP at 0 K, in small ordered cells, from structures that the learned potential PET-MAD proposed. Each functional has its own relaxations. A ferroelectric cell's permittivity is that of one frozen domain. So a dopant or strain that makes it more polar can lower it here, and yet raise it at room temperature, by bringing the Curie point nearer. No such permittivity has a check against measurements. Of the checks against measurements that bear on such cells, r²SCAN+rVV10 passed 2 and missed 1, as the members' records say. It missed the check of changes with doping and alloying. A doped cell is one arrangement in one shape of cell, either of which can decide the sign of a change. Undoped SrTiO₃ is slightly ferroelectric here in r²SCAN+rVV10 and PBEsol, but not in the LDA, so a change that undoes this can raise its permittivity. The real crystal isn't polar even when cold, because of its ions' quantum motion, which is left out here."], "members": [{"member": "Hf", "note": "As the cell repeats, its remaining Ti atoms form endless rows of sites under 4 Å apart. By formal charges, its ions' shifts give a polarisation in µC/cm² of 5.8 in r²SCAN+rVV10, 6.1 in PBEsol and 5.4 in the LDA. Its own record lists a doubt.", "r²SCAN+rVV10": 26.7, "PBEsol": 24.1, "LDA": 26.2}, {"member": "Sn", "note": "As the cell repeats, its remaining Ti atoms form endless rows of sites under 4 Å apart. By formal charges, its ions' shifts give a polarisation in µC/cm² of 4.6 in r²SCAN+rVV10, 5 in PBEsol and 4 in the LDA.", "r²SCAN+rVV10": 43.5, "PBEsol": 41.8, "LDA": 42.6}, {"member": "Zr", "note": "As the cell repeats, its remaining Ti atoms form endless rows of sites under 4 Å apart. By formal charges, its ions' shifts give a polarisation in µC/cm² of 6.2 in r²SCAN+rVV10, 6.4 in PBEsol and 5.8 in the LDA. Its own record lists a doubt.", "r²SCAN+rVV10": 21.8, "PBEsol": 19.4, "LDA": 22.8}], "agreement": {"margin": 0.5, "all methods": {"on_each_member's_sign": {"agree": 3, "disagree": 0}, "on_each_pair's_order": {"agree": 3, "disagree": 0}}, "PBEsol against r²SCAN+rVV10": {"on_each_member's_sign": {"agree": 3, "disagree": 0}, "on_each_pair's_order": {"agree": 3, "disagree": 0}, "mean_difference": -2.23, "mean_absolute_difference_as_percent_of_the_mean_size": 7.3, "mean_absolute_difference_in_changes_between_members_as_percent_of_their_mean_size": 4.1}, "LDA against r²SCAN+rVV10": {"on_each_member's_sign": {"agree": 3, "disagree": 0}, "on_each_pair's_order": {"agree": 3, "disagree": 0}, "mean_difference": -0.133, "mean_absolute_difference_as_percent_of_the_mean_size": 2.6, "mean_absolute_difference_in_changes_between_members_as_percent_of_their_mean_size": 8.8}}}, {"quantity": "the permittivity between fields of ±1 MV/cm along the most polarisable axis", "methods_and_checks": ["DFT in VASP at 0 K, in small ordered cells, from structures that the learned potential PET-MAD proposed. Each functional has its own relaxations. For such cells it has no check against measurements. A doped cell is one arrangement in one shape of cell, either of which can decide the sign of a change."], "members": [{"member": "Hf", "note": "As the cell repeats, its remaining Ti atoms form endless rows of sites under 4 Å apart. Its own record lists a doubt.", "r²SCAN+rVV10": 42.2, "PBEsol": 47.9, "LDA": 43.5}, {"member": "Sn", "note": "As the cell repeats, its remaining Ti atoms form endless rows of sites under 4 Å apart.", "r²SCAN+rVV10": 23.6, "PBEsol": 25.2, "LDA": 23.3}, {"member": "Zr", "note": "As the cell repeats, its remaining Ti atoms form endless rows of sites under 4 Å apart. Its own record lists a doubt.", "r²SCAN+rVV10": 52.7, "PBEsol": 60.7, "LDA": 50.7}], "agreement": {"margin": 1.5, "all methods": {"on_each_member's_sign": {"agree": 3, "disagree": 0}, "on_each_pair's_order": {"agree": 3, "disagree": 0}}, "PBEsol against r²SCAN+rVV10": {"on_each_member's_sign": {"agree": 3, "disagree": 0}, "on_each_pair's_order": {"agree": 3, "disagree": 0}, "mean_difference": 5.1, "mean_absolute_difference_as_percent_of_the_mean_size": 12.9, "mean_absolute_difference_in_changes_between_members_as_percent_of_their_mean_size": 22.0}, "LDA against r²SCAN+rVV10": {"on_each_member's_sign": {"agree": 3, "disagree": 0}, "on_each_pair's_order": {"agree": 3, "disagree": 0}, "mean_difference": -0.333, "mean_absolute_difference_as_percent_of_the_mean_size": 3.0, "mean_absolute_difference_in_changes_between_members_as_percent_of_their_mean_size": 11.3}}}, {"quantity": "the gap, in eV", "methods_and_checks": ["DFT in VASP at 0 K, in small ordered cells, from structures that the learned potential PET-MAD proposed. Each functional has its own relaxations, but for the hybrids and any G₀W₀, which are on the r²SCAN+rVV10 structures. Of the checks against measurements that bear on such cells, HSE06 passed 1 and missed none, as the members' records say. A doped cell is one arrangement in one shape of cell, either of which can decide the sign of a change."], "members": [{"member": "Hf", "note": "As the cell repeats, its remaining Ti atoms form endless rows of sites under 4 Å apart. Its own record lists a doubt.", "r²SCAN+rVV10": 3.44, "PBEsol": 3.07, "LDA": 3.01, "HSE06": 4.61, "dielectric-dependent hybrid": 4.99}, {"member": "Sn", "note": "As the cell repeats, its remaining Ti atoms form endless rows of sites under 4 Å apart.", "r²SCAN+rVV10": 3.32, "PBEsol": 2.61, "LDA": 2.87, "HSE06": 4.32, "dielectric-dependent hybrid": 4.73}, {"member": "Zr", "note": "As the cell repeats, its remaining Ti atoms form endless rows of sites under 4 Å apart. Its own record lists a doubt.", "r²SCAN+rVV10": 3.43, "PBEsol": 3.03, "LDA": 3.0, "HSE06": 4.58, "dielectric-dependent hybrid": 4.9}], "agreement": {"margin": 0.02, "all methods": {"on_each_member's_sign": {"agree": 3, "disagree": 0}, "on_each_pair's_order": {"agree": 2, "disagree": 0, "too_close_to_tell": 1}}, "PBEsol against r²SCAN+rVV10": {"on_each_member's_sign": {"agree": 3, "disagree": 0}, "on_each_pair's_order": {"agree": 2, "disagree": 0, "too_close_to_tell": 1}, "mean_difference": -0.493, "mean_absolute_difference_as_percent_of_the_mean_size": 14.5, "mean_absolute_difference_in_changes_between_members_as_percent_of_their_mean_size": 283.3}, "LDA against r²SCAN+rVV10": {"on_each_member's_sign": {"agree": 3, "disagree": 0}, "on_each_pair's_order": {"agree": 2, "disagree": 0, "too_close_to_tell": 1}, "mean_difference": -0.437, "mean_absolute_difference_as_percent_of_the_mean_size": 12.9, "mean_absolute_difference_in_changes_between_members_as_percent_of_their_mean_size": 16.7}, "HSE06 against r²SCAN+rVV10": {"on_each_member's_sign": {"agree": 3, "disagree": 0}, "on_each_pair's_order": {"agree": 2, "disagree": 0, "too_close_to_tell": 1}, "mean_difference": 1.11, "mean_absolute_difference_as_percent_of_the_mean_size": 32.6, "mean_absolute_difference_in_changes_between_members_as_percent_of_their_mean_size": 141.7}, "dielectric-dependent hybrid against r²SCAN+rVV10": {"on_each_member's_sign": {"agree": 3, "disagree": 0}, "on_each_pair's_order": {"agree": 2, "disagree": 0, "too_close_to_tell": 1}, "mean_difference": 1.48, "mean_absolute_difference_as_percent_of_the_mean_size": 43.5, "mean_absolute_difference_in_changes_between_members_as_percent_of_their_mean_size": 116.7}}}]}